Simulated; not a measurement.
{"formula": "Y3ScSi2", "space_group": "Immm", "property": "Bader charges", "method": {"name": "r²SCAN, with Bader's analysis of the density", "program": "our DFT code", "known_error": "In our tests on over 100 crystals, our DFT code's and VASP's mean charges of an element differed by 0.01 e in the median, and by about 0.3 e at most, in perchlorates, where our DFT code's match a calculation with all the electrons."}, "notes": ["Sites are numbered by element in the order of the structure's list, and are given only where an element's atoms differ by 0.05 e or more.", "A Bader charge is not an oxidation state: in a salt it's usually smaller, and in an alloy it also counts how the atoms share the space.", "Our own script averages the atoms' charges, and gives any maximum of the density on a bond between two like atoms of a non-metal or metalloid to those atoms.", "Electrons between the atoms, as in an electride, count as an atom's unless the density has a maximum there."], "caution": "The crystal's structure or ground state is in some doubt; see the notes after the results.", "structure": {"cell": {"a": 4.258, "b": 4.35, "c": 15.688}, "sites": [["Y", "2a", 0, 0, 0], ["Y", "4j", 0.5, 0, 0.1796], ["Sc", "2c", 0.5, 0.5, 0], ["Si", "4j", 0.5, 0, 0.3697]], "relaxed_in": "r²SCAN", "starting_structure": "a calculated one from the Alexandria database"}, "values": {"mean_charges_e": {"Y": 1.39, "Sc": 0.71, "Si": -2.44}, "charges_of_unlike_sites_e": {"Y1": 1.09, "Y2": 1.54}, "mean_basin_volumes_Å3": {"Y": 18.5, "Sc": 17.6, "Si": 36.2}}, "ground_state": {"method": "r²SCAN", "program": "our DFT code", "energy_above_hull_meV_per_atom": 55, "magnetic_order": "ferromagnetic"}, "notes_on_the_results": {"notes": ["The remaining notes are on the crystal's structure and ground state.", "DFT often gives a metal weak moments that the real one lacks, so this one's may not be real."]}, "run_times": {"this_property": ["Our DFT code, r²SCAN single point with Bader charges (6 atoms, 576 k-points, spin-polarised): 50 s on 4 vCPUs (AMD EPYC)."]}}